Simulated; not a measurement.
{"formula": "Ce6Si4S17", "space_group": "P-1", "property": "relaxed structure and ground state", "method": {"name": "revPBE", "program": "dft", "in_general": "The crystal is relaxed with density functional theory in a plane-wave PAW code, using revPBE, a GGA functional, with spin. DFT starts from a learned potential's guess (PET-MAD or PET-OMat) where that lies near the starting structure, and from the starting structure too where the guess goes far. A few collinear magnetic orders are tried wherever a moment survives, and the relaxation keeps the starting symmetry unless such an order lowers it. All this is at 0 K, for perfectly ordered crystals, without zero-point energy, spin–orbit coupling, a Hubbard U or long-range dispersion forces."}, "notes": ["Ce's 4f electrons are in the valence. Functionals often place such levels poorly, and we haven't tested revPBE on them."], "values": {"volume_Å3_per_atom": 24.82, "density_g_per_cm3": 3.71, "formation_energy_eV_per_atom": -1.402, "band_gap_eV": 0.12, "least_direct_gap_eV": 0.22, "magnetic_order": "ferrimagnetic", "net_spin_moment_μB_per_formula_unit": 2.07, "largest_atomic_spin_moment_μB": 1.01}, "structure": {"cell": {"a": 9.118, "b": 10.195, "c": 14.587, "alpha": 82.18, "beta": 86.35, "gamma": 89.06}, "sites": [["Ce", "2i", 0.0194, 0.2745, 0.4551], ["Ce", "2i", 0.0835, 0.5842, 0.1666], ["Ce", "2i", 0.1069, 0.8805, 0.8166], ["Ce", "2i", 0.3325, 0.9101, 0.3422], ["Ce", "2i", 0.3667, 0.5656, 0.6779], ["Ce", "2i", 0.4495, 0.2368, 0.0018], ["Si", "2i", 0.2309, 0.9386, 0.0992], ["Si", "2i", 0.2467, -0.0068, 0.5836], ["Si", "2i", 0.2499, 0.5588, 0.9247], ["Si", "2i", 0.2734, 0.5609, 0.3938], ["S", "2i", 0.0102, 0.8754, 0.1173], ["S", "2i", 0.0155, 0.9836, 0.6258], ["S", "2i", 0.0424, 0.6487, 0.953], ["S", "2i", 0.0707, 0.6401, 0.7235], ["S", "2i", 0.1065, 0.7032, 0.3476], ["S", "2i", 0.1872, 0.4828, 0.5311], ["S", "2i", 0.2497, 0.1117, 0.1668], ["S", "2i", 0.2566, 0.3867, 0.8531], ["S", "2i", 0.2947, 0.8032, 0.54], ["S", "2i", 0.2951, 0.4127, 0.3053], ["S", "2i", 0.3011, 0.1275, 0.4629], ["S", "2i", 0.3211, 0.9811, 0.9585], ["S", "2i", 0.3378, 0.5002, 0.0563], ["S", "2i", 0.3555, 0.0212, 0.7036], ["S", "2i", 0.3648, 0.783, 0.165], ["S", "2i", 0.3825, 0.7084, 0.8406], ["S", "2i", 0.481, 0.6543, 0.3903]], "relaxed_in": "revPBE", "starting_structure": "a measured one from the Crystallography Open Database", "before_relaxation": {"space_group": "P-1", "cell": {"a": 8.958, "b": 10.002, "c": 14.265, "alpha": 82.19, "beta": 86.89, "gamma": 89.51}, "sites": [["Ce", "2i", 0.0225, 0.2687, 0.4591], ["Ce", "2i", 0.0816, 0.5789, 0.1666], ["Ce", "2i", 0.1061, 0.8846, 0.8183], ["Ce", "2i", 0.3303, 0.9135, 0.3421], ["Ce", "2i", 0.372, 0.569, 0.6733], ["Ce", "2i", 0.4467, 0.2395, 0.0006], ["Si", "2i", 0.2311, 0.9382, 0.0987], ["Si", "2i", 0.25, 0, 0.5846], ["Si", "2i", 0.2513, 0.559, 0.9227], ["Si", "2i", 0.2735, 0.5567, 0.3949], ["S", "2i", 0.0097, 0.8719, 0.1133], ["S", "2i", 0.0137, 0.9964, 0.6229], ["S", "2i", 0.0422, 0.6473, 0.9524], ["S", "2i", 0.0718, 0.6453, 0.721], ["S", "2i", 0.1059, 0.7, 0.346], ["S", "2i", 0.1841, 0.4821, 0.5327], ["S", "2i", 0.2477, 0.1134, 0.1681], ["S", "2i", 0.2585, 0.3851, 0.8502], ["S", "2i", 0.2946, 0.8095, 0.5402], ["S", "2i", 0.2972, 0.4107, 0.3047], ["S", "2i", 0.3117, 0.1351, 0.4627], ["S", "2i", 0.3215, 0.9808, 0.9572], ["S", "2i", 0.3407, 0.5015, 0.0567], ["S", "2i", 0.3555, 0.0297, 0.7074], ["S", "2i", 0.3674, 0.7844, 0.1666], ["S", "2i", 0.3855, 0.7114, 0.8395], ["S", "2i", 0.4818, 0.652, 0.3981]]}}, "measured": ["Measured at an unlisted temperature: a = 8.958 Å, b = 10.002 Å, c = 14.265 Å, α = 82.19°, β = 86.89° and γ = 89.51° (Gauthier et al., Chemistry of Materials 15, 828, 2003; COD 4002576). The relaxed volume is 6.0% larger. In the measured cell, the relaxed fractional coordinates put every atom within 0.13 Å of its measured place."], "notes_on_the_results": {"notes": ["Relaxed Ce₆Si₄S₁₇: space group P-1, 54 atoms in the primitive cell, 24.82 Å³ per atom, 3.71 g/cm³", "Neighbours: Ce1 and Ce2 have 9 S at 2.80 to 3.60 Å. Ce3, Ce4 and Ce6 have 8 S at 2.90 to 3.36 Å. Ce5 has 7 S at 2.85 to 3.12 Å. Si1, Si2, Si3 and Si4 have 4 S at 2.11 to 2.16 Å [SiS₄ tetrahedron, angles 102 to 119°]. S1, S11, S14 and S17 have 1 Si at 2.11 to 2.13 Å and 2 Ce at 2.88 to 3.03 Å. S2 has 1 Si at 2.16 Å and 4 Ce at 3.00 to 3.60 Å. S3, S5, S6, S7, S8, S10, S12, S13, S15 and S16 have 1 Si at 2.11 to 2.16 Å and 3 Ce at 2.90 to 3.41 Å. S4 has 4 Ce at 2.80 to 2.99 Å. S9 has 1 Si at 2.15 Å and 3 Ce (1 at 2.94, 1 at 2.98 and 1 at 3.02 Å). The shortest Ce–Si distance is 3.58 Å.", "Formation energy: −1.402 eV per atom, from fcc Ce (space group Fm-3m), Si (space group Fd-3m) and orthorhombic S₈ (space group Fddd).", "Magnetism: undecided, since the lowest states are too close to rank with confidence. One has a net moment of 1.0 μB per formula unit, and the results here are for another, which is ferrimagnetic, with a net moment of 2.07 μB per formula unit (μ₀M = 0.036 T). Spins are opposed in all of the Ce1–Ce5 pairs at 4.32 Å and in all of the Ce1–Ce4 pairs at 4.48 Å. The pairs that S bridges at over 140° are Ce–S–Ce at 5.57 to 6.26 Å (142 to 148°), all parallel; and Ce–S–Ce at 5.73 to 5.90 Å (147 to 155°), all opposed. The moments within atomic spheres, whose radii are about 0.4 of each atom's shortest bond and so grow with it, are Ce1 −0.95, Ce2 0.99, Ce3 −0.99, Ce4 0.99, Ce5 0.99, Ce6 1.01 μB.", "This is the lowest state found from 46 collinear starts. On the structure relaxed from parallel spins, rougher runs with fewer k-points give the states these energies in meV per Ce, by the share of pairs that are opposed: none of Ce1–Ce5 at 4.32 Å, none of Ce1–Ce4 at 4.48 Å, all of Ce3–Ce5 at 4.57 Å, none of Ce2–Ce5 at 4.73 Å, none of Ce2–Ce3 at 5.56 Å, none at 5.73 Å and all of Ce3–Ce4 at 5.79 Å, −3.4; all of Ce1–Ce5 at 4.32 Å, none of Ce1–Ce4 at 4.48 Å, none of Ce3–Ce5 at 4.57 Å, all of Ce2–Ce5 at 4.73 Å, none of Ce2–Ce3 at 5.56 Å, none at 5.73 Å and all of Ce3–Ce4 at 5.79 Å, −3.4; none of Ce1–Ce5 at 4.32 Å, all of Ce1–Ce4 at 4.48 Å, none of Ce3–Ce5 at 4.57 Å, none of Ce2–Ce5 at 4.73 Å, all of Ce2–Ce3 at 5.56 Å, all at 5.73 Å and all of Ce3–Ce4 at 5.79 Å, −2.3; none of Ce1–Ce5 at 4.32 Å, none of Ce1–Ce4 at 4.48 Å, none of Ce3–Ce5 at 4.57 Å, all of Ce2–Ce5 at 4.73 Å, all of Ce2–Ce3 at 5.56 Å, all at 5.73 Å and none of Ce3–Ce4 at 5.79 Å, 0. The order that ends lowest has all of Ce1–Ce5 at 4.32 Å, all of Ce1–Ce4 at 4.48 Å, all of Ce3–Ce5 at 4.57 Å, none of Ce2–Ce5 at 4.73 Å, all of Ce2–Ce3 at 5.56 Å, all at 5.73 Å and all of Ce3–Ce4 at 5.79 Å opposed. The differences below zero are too small for those runs to tell, and weren't followed up. Some spins of a parallel start turned over by themselves, so there is no relaxed parallel state to compare with. The list leaves out further states, from −1.2 up.", "Band gap (revPBE): 0.12 eV, from the top of the valence bands at Γ in the minority spin to the bottom of the conduction bands at Γ in the other. The least direct gap within one spin is 0.22 eV, at the zone-boundary point k = (0, 0, 0.5). Here k is in the reciprocal axes of the conventional cell."]}, "run_times": {"this_calculation": ["The learned potential PET-MAD, first guess at the structure, which DFT may not use (54 atoms): 14 s on 4 vCPUs (Intel Xeon).", "revPBE single point, 47 runs: from 25 s (54 atoms, 12 k-points, light settings) to 1.7 h (108 atoms, 9 k-points, spin-polarised, light settings) on 16 vCPUs, summing to 29 h.", "revPBE single point, 9 runs (spin-polarised): from 28 min (54 atoms, 32 k-points) to 3.7 h (108 atoms, 6 k-points, light settings) on 32 vCPUs, summing to 9.8 h.", "revPBE relaxation, with its SCF unconverged (54 atoms, 18 k-points, spin-polarised): 9.1 min on 16 vCPUs (AMD EPYC).", "revPBE relaxation (54 atoms, 18 k-points, spin-polarised, 11 steps): 78 min on 32 vCPUs (AMD EPYC).", "revPBE single point, with its SCF unconverged, 12 runs (spin-polarised): from 6.0 min (108 atoms, 6 k-points, light settings) to 31 min (108 atoms, 16 k-points) on 16 vCPUs, summing to 2.9 h.", "revPBE single point with band energies, with its SCF unconverged, 6 runs (54 atoms, 32 k-points, spin-polarised): from 12 min to 40 min (both of those: bands at 44 k-points) on 16 vCPUs, summing to 2.6 h.", "revPBE single point with band energies, 3 runs (54 atoms, 32 k-points, spin-polarised): from 47 min to 52 min (both of those: bands at 95 k-points) on 32 vCPUs (AMD EPYC), summing to 2.5 h.", "Together these used 996 vCPU-hours."]}}